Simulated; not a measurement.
{"formula": "C15H11ClO2", "space_group": "P-1", "property": "refractive index and optical absorption", "method": {"name": "r²SCAN+rVV10 by independent particles, moved to HSE06's gap, without excitons, local fields, phonons or spin–orbit coupling", "program": "dft", "known_error": "In our tests on three crystals of molecules or rare-gas atoms the refractive index was 6 to 9% too high, partly because their relaxed cells are denser than the measured ones."}, "notes": ["Local fields, which are strong in a molecule or a molecular ion, would lower the index most along its bonds, and can halve the birefringence, though they hardly changed a carbonate's.", "The onsets rest on HSE06's gap, which is too narrow in such crystals, and leave out excitons, which lower a real edge and so take back much of that error, or reverse it. In our two tests, that gap lay 0.3 and 0.4 eV above the measured edge of absorption.", "The remaining notes are on the crystal's structure and ground state.", "In a crystal of molecules, the gap in r²SCAN+rVV10 was typically 35 to 45% narrower than by G₀W₀ in our tests."], "structure": {"cell": {"a": 6.072, "b": 7.039, "c": 12.934, "alpha": 89.99, "beta": 94.53, "gamma": 89.76}, "sites": [["C", "2i", -0.0117, 0.3834, 0.3199], ["C", "2i", 0.0737, 0.3442, 0.2258], ["C", "2i", 0.1174, 0.1074, 0.7214], ["C", "2i", 0.1163, 0.3421, 0.4107], ["C", "2i", 0.1828, 0.1392, 0.6221], ["C", "2i", 0.2405, 0.1308, 0.9194], ["C", "2i", 0.2597, 0.1578, 0.806], ["C", "2i", 0.2839, 0.2661, 0.2202], ["C", "2i", 0.3283, 0.2662, 0.4082], ["C", "2i", 0.389, 0.2188, 0.6075], ["C", "2i", 0.4105, 0.2291, 0.312], ["C", "2i", 0.4217, 0.7182, 0.1039], ["C", "2i", 0.4622, 0.2425, 0.7921], ["C", "2i", 0.47, 0.7287, 0.3061], ["C", "2i", 0.4774, 0.2382, 0.5039], ["H", "2i", 0.0411, 0.9578, 0.269], ["H", "2i", 0.0492, 0.3708, 0.4838], ["H", "2i", 0.0881, 0.189, 0.9467], ["H", "2i", 0.0739, 0.0961, 0.5563], ["H", "2i", 0.1754, 0.5561, 0.6778], ["H", "2i", 0.253, -0.0205, 0.9401], ["H", "2i", 0.2712, 0.8055, 0.0906], ["H", "2i", 0.3469, 0.2372, 0.1456], ["H", "2i", 0.3104, 0.6683, 0.3186], ["H", "2i", 0.376, 0.5691, 0.092], ["H", "2i", 0.4246, 0.8296, 0.6899], ["O", "2i", 0.3219, 0.7663, 0.5024], ["O", "2i", 0.4231, 0.2326, 0.9697], ["Cl", "2i", 0.0889, 0.607, 0.8876]], "relaxed_in": "r²SCAN+rVV10", "starting_structure": "a measured one from the Crystallography Open Database"}, "values": {"refractive_index_at_long_wavelengths": 1.83, "electronic_permittivity": 3.37, "refractive_index_at_589_nm": 1.89, "refractive_index_at_589_nm_by_polarisation": {"nearly perpendicular to the ac plane": 1.62, "at 12° from a": 1.94, "at 17° from c": 2.09}, "birefringence_at_long_wavelengths": 0.407, "birefringence_at_589_nm": 0.474, "abbe_number": 19, "onset_of_direct_absorption_at_1_per_μm_eV": 3.75, "onset_above_band_gap_eV": 0.09, "onset_of_direct_absorption_at_10_per_μm_eV": 4.0, "direct_absorption_at_589_nm_per_μm": 0, "efficiency_of_an_ideal_solar_cell_0.5_μm_thick_by_direct_absorption_percent": 0.4}, "ground_state": {"method": "r²SCAN+rVV10", "program": "dft", "energy_above_hull_meV_per_atom": 230, "magnetic_order": "none"}, "notes_on_the_results": {"notes": ["Every transition is moved up by 0.98 eV, which makes the least direct gap 3.73 eV, as in HSE06. The band gap in HSE06 is 3.66 eV, and without phonons nothing is absorbed between the two.", "The transition across r²SCAN+rVV10's least direct gap, at Γ, is forbidden or nearly so: its Kane energy 2|p|²/m is under 0.01 eV. The first transition at that point whose mean Kane energy is 1 eV or more lies 1.03 eV higher.", "Some polarisation reaches 1 per μm at 3.73 eV, and at 4.19 eV all of them do, a spread of 0.46 eV. The first polarisation lies at 33° from c and the last at 20° from b, 80° apart.", "Up to 11 eV, the mean ε₂, smoothed by 0.1 eV, has 5 peaks, of which the lowest in energy and the most prominent are 1.4 at 4.2 eV, 4.4 at 4.7 eV, 5.4 at 6.4 eV and 1.1 at 7.9 eV.", "The remaining notes are on the crystal's structure and ground state.", "Its volume ends 8% smaller than in the measured structure from which it began. The calculation leaves out thermal and zero-point expansion."]}, "run_times": {"this_property": ["HSE06 single point with band energies (58 atoms, 16 k-points, bands at 4 k-points): 34 s on 32 vCPUs (Intel Xeon).", "r²SCAN+rVV10 single point with independent-particle optics (58 atoms, 32 k-points, 226 bands, k·p interpolation between the k-points): 49 s on 16 vCPUs (Intel Xeon).", "r²SCAN+rVV10 single point with independent-particle optics (58 atoms, 32 k-points, 1 k-point for the optics, 80 empty bands): 78 s on 16 vCPUs (Intel Xeon).", "Together these used 52 vCPU-minutes."]}}